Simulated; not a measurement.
{"formula": "MgCd2ZnSe4", "space_group": "I-4", "property": "effective masses", "method": {"name": "r²SCAN+rVV10 without spin–orbit coupling or phonons, as the bare bands' conductivity masses, averaged over each edge's carriers at 300 K", "program": "The DFT code and BoltzTraP2 26.3.1", "known_error": "In our tests against HSE06 with spin–orbit coupling, r²SCAN's mean masses were 8% off for the electrons of 12 semiconductors and 13% off for the holes of nine, which were mostly too light."}, "notes": ["A carrier's mass is the harmonic mean over directions.", "The distance to the next band is the least at one k-point, among the states within 0.1 eV of the edge.", "The remaining notes are on the crystal's structure and ground state.", "The gap in r²SCAN+rVV10 is typically 20 to 30% too narrow, by our tests."], "values": {"electron_mass_mₑ": 0.15, "electron_masses_by_direction_mₑ": {"in the ab plane": 0.15, "along c": 0.15}, "electron_density_of_states_mass_mₑ": 0.14, "effective_density_of_conduction_states_at_300_K_per_cm3": 1.4e+18, "conduction_bottom_at": "Γ", "distance_to_the_next_conduction_band_eV": 1.64, "hole_mass_mₑ": 0.86, "hole_masses_by_direction_mₑ": {"in the ab plane": 0.86, "along c": 0.87}, "hole_density_of_states_mass_mₑ": 1.9, "effective_density_of_valence_states_at_300_K_per_cm3": 6.5e+19, "valence_top_at": "Γ", "distance_to_the_next_valence_band_eV": 0.0}, "structure": {"cell": {"a": 5.947, "c": 11.84}, "sites": [["Mg", "2a", 0, 0, 0], ["Cd", "2b", 0, 0, 0.5], ["Cd", "2c", 0, 0.5, 0.25], ["Zn", "2d", 0, 0.5, 0.75], ["Se", "8g", 0.2298, 0.258, 0.8716]], "relaxed_in": "r²SCAN+rVV10", "starting_structure": "a calculated one from the Open Quantum Materials Database"}, "ground_state": {"method": "r²SCAN+rVV10", "program": "dft", "energy_above_hull_meV_per_atom": 12, "magnetic_order": "none"}, "run_times": {"this_property": ["r²SCAN+rVV10 single point with band energies (8 atoms, 4×4×4 k-mesh, bands at 39 k-points): 25 s on 4 vCPUs (AMD EPYC).", "r²SCAN+rVV10 single point with band energies, 5 runs (8 atoms, 4×4×4 k-mesh): from 16 s (bands at 260 k-points) to 21 s (bands at 320 k-points) on 16 vCPUs (AMD EPYC), summing to 97 s.", "BoltzTraP2, band interpolation and Boltzmann transport (8 atoms, 4 bands, 753 irreducible k-points): 20 s on 4 vCPUs (Intel Xeon).", "Together these used 29 vCPU-minutes."]}}